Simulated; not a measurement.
{"formula": "Ba5Ru2O9Cl2", "space_group": "P6_3/mmc", "property": "band gap", "method": {"name": "HSE06, without phonons or spin–orbit coupling", "program": "dft", "known_error": "In our one test on a magnet of a 4d or 5d metal HSE06's gap was about 2 eV wider than the measured one, and in 44 magnetic insulators of 3d metals it missed by 0.7 eV on average."}, "notes": ["Whether the gap is direct is judged in the zone of the magnetic cell, which is twice as large as the crystal's primitive cell and folds its bands.", "Excitations within a partly filled d shell can absorb light far below this gap.", "The remaining notes are on the crystal's structure and ground state.", "A non-collinear magnetic order, of which none was calculated, may be lower.", "r²SCAN can choose the wrong magnetic order, or give one to a crystal that really has none."], "caution": "The crystal's structure or ground state is in some doubt; see the notes after the results.", "values": {"band_gap_eV": 2.82, "gap_type": "indirect, but nearly direct", "least_direct_gap_eV": 2.84}, "structure": {"cell": {"a": 5.833, "c": 25.083}, "sites": [["Ba", "2c", "1/3", "2/3", 0.25], ["Ba", "4f", "1/3", "2/3", 0.0828], ["Ba", "4f", "1/3", "2/3", 0.6709], ["Ru", "4e", 0, 0, 0.1941], ["O", "6h", 0.8491, 0.6982, 0.25], ["O", "12k", 0.1599, 0.3198, 0.1562], ["Cl", "4f", "1/3", "2/3", 0.5458]], "relaxed_in": "r²SCAN", "starting_structure": "a measured one from the Crystallography Open Database"}, "ground_state": {"method": "r²SCAN", "program": "dft", "energy_above_hull_meV_per_atom": 0, "band_gap_eV": 1.51, "magnetic_order": "antiferromagnetic"}, "notes_on_the_results": {"notes": ["The remaining notes are on the crystal's structure and ground state.", "The ground state leaves out spin–orbit coupling, which is strong on Ru, and can change or remove the moments, and with them the order and any gap."]}, "run_times": {"this_property": ["HSE06 single point with band energies (72 atoms, 6 k-points, bands at 3 k-points, spin-polarised): 3.2 min on 32 vCPUs (AMD EPYC)."]}}